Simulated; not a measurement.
{"formula": "GeO2", "space_group": "Ama2", "property": "band gap under pressure", "method": {"name": "r²SCAN, from cells of slightly less and more volume with the shape and atoms relaxed, at 0 K", "program": "dft", "known_error": "In our tests of r²SCAN on nine mostly stiff crystals without moments, the gap's dE/d ln V was on average 1.0 eV from the measured one and its dE/dP 7 meV per GPa, though a soft crystal's error per GPa can be many times that."}, "notes": ["The remaining notes are on the crystal's structure and ground state.", "The gap in r²SCAN is typically 20 to 30% too narrow, by our tests."], "caution": "Some of these results are doubtful; see the notes after them.", "values": {"gap_slope_with_pressure_meV_per_GPa": 25.1, "gap_slope_with_log_volume_eV": -0.75, "least_direct_gap_slope_with_log_volume_eV": -2.28, "hydrostatic_bulk_modulus_GPa": 29.8}, "measured": ["Measured on GeO2 (tetragonal, P42/mnm): bulk modulus 259 GPa.", "Measured on GeO2 (amorphous): bulk modulus 23 GPa.", "Measured on GeO2 (rutile structure, P42/mnm): bulk modulus 257.6 GPa (298 K, adiabatic)."], "structure": {"cell": {"a": 8.597, "b": 8.957, "c": 5.077}, "sites": [["Ge", "8c", 0.0637, 0.1642, 0], ["O", "4a", 0, 0, 0.1516], ["O", "4b", 0.25, 0.1524, 0.8664], ["O", "8c", 0.0639, 0.3032, 0.2396]], "relaxed_in": "r²SCAN", "starting_structure": "a calculated one from the Alexandria database"}, "ground_state": {"method": "r²SCAN", "program": "dft", "energy_above_hull_meV_per_atom": 80, "band_gap_eV": 4.48, "magnetic_order": "none"}, "notes_on_the_results": {"notes": ["With 2% less and more volume (steps of 0.02 in ln V), and the shape and atoms relaxed, the pressure changes by +0.62 and −0.58 GPa, which is a bulk modulus of 29.8 GPa. Each 1% of volume changes a by 0.23%, b by 0.33% and c by 0.44%.", "The r²SCAN gap changes by +14 meV when squeezed and by −16 meV when stretched, so dE/d ln V is −0.75 eV and dE/dP is 25.1 meV per GPa.", "The least direct gap changes by +44 meV when squeezed and by −48 meV when stretched, so its dE/d ln V is −2.28 eV and its dE/dP is 76.5 meV per GPa.", "A slope of under 1 eV in the volume is within the method's error, so even its sign is unsure.", "The remaining notes are on the crystal's structure and ground state.", "The crystal lies 80 meV per atom above another structure of this formula, one from the Materials Project in space group P4_2/mnm."]}, "run_times": {"this_property": ["r²SCAN relaxation in a fixed cell, 6 runs (12 atoms, 180 k-points): from 11 s (2 steps) to 20 s (4 steps) on 16 vCPUs (Intel Xeon), summing to 90 s.", "r²SCAN single point with band energies, 3 runs (12 atoms, 48 k-points, bands at 42 k-points): 20 s each on 4 vCPUs (Intel Xeon), summing to 60 s.", "Together these used 28 vCPU-minutes."]}}